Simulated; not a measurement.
{"formula": "RbLiMn2I8", "space_group": "P-3", "property": "Bader charges", "method": {"name": "r²SCAN+U+rVV10 (U = 1.7 eV on Mn), with Bader's analysis of the density", "program": "our DFT code", "known_error": "In our tests on over 100 crystals, our DFT code's and VASP's mean charges of an element differed by 0.01 e in the median, and by about 0.3 e at most, in perchlorates, where our DFT code's match a calculation with all the electrons."}, "notes": ["A Bader charge is not an oxidation state: in a salt it's usually smaller, and in an alloy it also counts how the atoms share the space.", "Our own script averages the atoms' charges, and gives any maximum of the density on a bond between two like atoms of a non-metal or metalloid to those atoms.", "Electrons between the atoms, as in an electride, count as an atom's unless the density has a maximum there.", "The values leave out spin–orbit coupling.", "The remaining notes are on the crystal's structure and ground state.", "r²SCAN+U+rVV10 can choose the wrong magnetic order, or give one to a crystal that really has none."], "caution": "The crystal's structure or ground state is in some doubt; see the notes after the results.", "values": {"mean_charges_e": {"Rb": 0.87, "Li": 0.9, "Mn": 1.15, "I": -0.51}, "mean_basin_volumes_Å3": {"Rb": 32.7, "Li": 4.0, "Mn": 15.6, "I": 48.0}}, "structure": {"cell": {"a": 7.139, "c": 10.239}, "sites": [["Rb", "1a", 0, 0, 0], ["Li", "1b", 0, 0, 0.5], ["Mn", "2d", "1/3", "2/3", 0.2545], ["I", "2d", "1/3", "2/3", -0.0052], ["I", "6g", -0.0257, 0.3114, 0.3284]], "relaxed_in": "r²SCAN+U+rVV10 (U = 1.7 eV on Mn)", "starting_structure": "a calculated one from the Alexandria database"}, "ground_state": {"method": "r²SCAN+U+rVV10", "program": "our DFT code", "energy_above_hull_meV_per_atom": 139, "magnetic_order": "ferromagnetic"}, "notes_on_the_results": {"notes": ["The remaining notes are on the crystal's structure and ground state.", "The Mn ions lie on a symmetry axis and, by a rough count from the net moment, may have their d level partly filled. Uniform strains that split it led to no clearly lower state, but no run started from a Jahn–Teller distortion that alternates from ion to ion. So r²SCAN+U+rVV10 could have missed a gap that needs such a distortion, or an order of the orbitals or charges.", "The crystal comes out as a metal with its U, which suits insulators: a U favours moments, and an order of charges or orbitals that would open a gap can be missed."]}, "run_times": {"this_property": ["Our DFT code, r²SCAN+U+rVV10 single point with Bader charges (12 atoms, 192 k-points, spin-polarised): 96 s on 16 vCPUs (Intel Xeon)."]}}